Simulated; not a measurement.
{"material": "amorphous SiO₂/largely crystalline HfO₂ with an oxide layer of Tm, at 3.6×10¹⁴ cations/cm²", "family": "thinner and thicker dipole layers between amorphous silica and largely crystalline hafnia", "design": {"dopant": "Tm", "codopant": null, "share": 50, "cations": 4}, "added_cations_1e14_per_cm2": {"Tm": 3.63}, "method": "Learned potentials made this structure. NEP89 quenched the two films, and PET-MAD relaxed them, and then, with every mass set to 25 u, melted the middle of the stack at 5000 K, held it at 3200 K for 4.5 ps, cooled it to 1400 K in 9 ps and then to 100 K, and relaxed it. r²SCAN in our DFT code at 500 eV (PAW, Γ point, dipole correction) then relaxed it for up to 12 steps, towards 0.12 eV/Å. Atoms tagged 0 stayed where the potentials put them, and those tagged 2 moved as one body. The undoped stacks' and crystalline oxides' values were calculated beforehand in our DFT code, with the same PAW files. A threshold shift is the vacuum step of a blank, which is the same stack with a layer of HfO₂, less this stack's. The learned potential is poor for open 4f shells, so it melted Lu in place of Tm, and only the DFT relaxation tells the two apart. There Tm is trivalent, with its 4f electrons held in the core, so their levels are left out of the gap. The blank's layer has as many cations as this one. What HSE06 adds to the blank is taken from a blank with eight. No cell was tested for whether bonds still join the silica to the hafnia.", "check_against_measurements": "At this dose the method failed its check. With La, Al and Y, mean shifts from the blank were 0.165 V off, where predicting no shift gives 0.166, though the three came out in the measured order. From the stack with no layer, which wasn't the check's zero, they were 0.05 V off. The measured values were interpolated or scaled from other doses, and the other elements and quantities are unchecked at this one. No measured shift was compared for Tm.", "limits": "There is no silicon channel, gate metal or fixed charge, and the layer was put at the interface by hand. The potentials have no explicit long-range electrostatics. PET-MAD's energies favour large dipoles more than r²SCAN's do, so it probably exaggerates differences between layers. The slab's free faces can set its gap. The melt's height is fixed by an assumed volume for each oxide, which the added thickness mostly repeats.", "note": "This is one small glass. Its step scatters from glass to glass by 0.6 to 1.2 V, depending on the layer, so only the mean of many is a prediction. A state's shares are as our DFT code divides it among the atoms, and another division would give other shares.", "caution": "Some of these results are doubtful; see the notes after them.", "zero_of_the_shifts": "The blank only adds HfO₂ to HfO₂, which should shift nothing, yet its vacuum step lies 0.21 ± 0.05 V from that of the stack with no layer, for an unknown cause. So the zero of these shifts is unsure by about that much, and those from the blank were mostly more negative than the measured ones. This layer's mean shift is negative from the blank and positive from the stack with no layer, so the calculation doesn't show which way it moves a threshold.", "threshold_shift_of_all_cells_V": {"mean": -0.012, "standard_error": 0.068, "cells": 128, "mean_from_the_stack_with_no_layer": 0.201}, "r2SCAN": {"vacuum_step_hafnia_less_silica_eV": -1.424, "slab_gap_eV": 4.409, "highest_filled_state_shares": {"O": 0.94, "Si": 0.02, "Hf": 0.01, "Tm": 0.03}, "lowest_empty_state_shares": {"O": 0.4, "Si": 0.0, "Hf": 0.6, "Tm": 0.0}, "threshold_shift_V": -0.419, "largest_force_left_eV_per_angstrom": 0.803, "dopants": {"Tm": {"effective_coordination_number": 5.57, "oxygen_bond_angstrom": 2.212, "share_of_its_oxygens_on_Si": 0.39, "share_of_its_oxygens_on_Hf": 0.67}}, "Si_O_Si_bridges": 44, "oxygens_on_one_Si": 8, "O_O_bonds": 0}, "structure_from_the_learned_potentials": {"cell_angstrom": [10.5, 10.5, 28.0], "elements": "O Si O Si O O O Si Si Si Si O O O O O O O Si O O O O O O O O Si Si O O O Si Si Si Si O O O O O Si O Si Si O O Si O O O Si Si Si O O Si O O O O O O O O O O Si Si O O Si O O O Hf Hf O O O O Hf Hf O O Hf O O O Hf Hf O Hf O O O O O O Hf Hf Hf O Hf Hf O O O O O O O O O Hf Hf Hf O O O O Hf Hf O O O Hf O O Hf O Hf Hf O Hf O O O O Hf O O O O O Tm O O O Tm Tm O O Tm", "tags": "0001110010001000011100110010001011000011000011100001111111001111101111101221112211222212211111211122221112111111111222212222221111212121221222221111111111", "positions_angstrom": [[5.39, 8.342, 6.007], [2.246, 3.444, 6.09], [2.34, 6.485, 8.075], [2.067, 8.847, 11.747], [9.095, 5.152, 10.856], [5.735, 9.074, 13.373], [1.194, 2.421, 5.373], [0.856, 8.887, 6.589], [7.99, 4.154, 10.19], [4.861, 2.137, 6.705], [2.404, 6.354, 6.445], [0.125, 1.775, 7.698], [9.756, 8.962, 10.529], [1.341, 10.381, 6.151], [5.27, 7.155, 8.322], [6.27, 3.005, 6.717], [5.158, 4.375, 8.565], [3.446, 3.796, 10.45], [1.269, 1.424, 11.394], [5.464, 6.756, 12.219], [3.773, 2.955, 5.798], [7.704, 4.504, 8.601], [8.553, 7.548, 12.61], [3.185, 4.58, 15.601], [3.962, 6.274, 6.077], [1.108, 8.76, 8.186], [2.374, 8.112, 10.323], [6.443, 4.4, 7.57], [5.823, 9.786, 6.62], [7.312, 9.922, 6.031], [7.918, 0.133, 10.617], [1.628, 7.661, 5.85], [3.992, 5.415, 14.438], [6.19, 2.752, 11.928], [0.986, 2.712, 8.678], [5.941, 8.342, 9.178], [6.418, 5.698, 6.578], [5.719, 9.681, 8.249], [1.86, 10.453, 11.659], [0.764, 8.181, 12.437], [4.353, 1.982, 8.256], [0.433, 1.247, 6.194], [5.031, 0.62, 6.147], [8.786, 10.09, 6.584], [9.687, 8.624, 12.176], [5.25, 8.734, 10.589], [3.45, 8.598, 12.578], [1.553, 7.498, 9.088], [9.752, 8.802, 6.321], [9.444, 0.815, 5.732], [1.853, 4.984, 5.755], [2.585, 4.05, 11.841], [0.135, 5.171, 10.326], [5.006, 8.261, 12.117], [10.164, 1.48, 11.627], [2.022, 2.566, 12.291], [8.589, 1.456, 11.254], [5.58, 2.352, 10.464], [0.121, 3.906, 9.325], [8.699, 10.322, 8.199], [7.544, 8.226, 9.381], [6.873, 4.26, 11.472], [7.368, 7.31, 15.038], [0.326, 6.59, 9.608], [1.59, 1.777, 9.839], [2.088, 3.343, 7.689], [1.273, 4.941, 11.433], [8.526, 9.516, 9.619], [4.558, 3.118, 9.448], [8.438, 2.615, 10.123], [7.525, 1.899, 12.403], [5.295, 6.881, 6.72], [1.024, 5.696, 16.989], [7.818, 0.447, 22.623], [7.49, 9.197, 20.81], [4.848, 5.675, 18.591], [7.38, 7.331, 17.028], [0.858, 7.464, 18.965], [10.258, 0.452, 22.572], [4.961, 9.203, 20.613], [8.828, 0.478, 18.662], [4.655, 2.168, 18.471], [1.127, 3.947, 21.098], [2.567, 3.945, 22.625], [5.008, 7.451, 22.572], [8.963, 5.697, 22.198], [8.848, 3.947, 18.851], [7.818, 3.947, 22.627], [2.24, 2.197, 20.811], [2.113, 3.83, 17.105], [7.432, 3.975, 17.422], [3.593, 4.057, 18.509], [10.035, 2.18, 18.47], [6.101, 0.388, 18.766], [2.568, 0.446, 22.625], [8.877, 7.46, 18.508], [0.833, 0.455, 18.903], [5.722, 8.776, 16.729], [7.49, 2.198, 20.811], [3.712, 5.696, 22.2], [3.713, 9.195, 22.198], [6.377, 3.948, 21.1], [5.14, 2.616, 13.094], [10.0, 5.659, 18.469], [9.878, 9.265, 18.442], [2.24, 9.197, 20.81], [3.533, 7.199, 18.487], [3.592, 0.172, 14.997], [6.1, 7.486, 18.955], [3.252, 9.001, 16.866], [0.876, 3.941, 18.914], [6.119, 3.91, 19.019], [6.552, 0.418, 15.266], [8.534, 2.286, 16.931], [7.362, 0.616, 17.141], [1.126, 0.447, 21.099], [8.964, 2.197, 22.2], [10.258, 3.952, 22.569], [10.212, 2.204, 20.614], [0.691, 9.084, 16.908], [7.818, 7.447, 22.624], [1.127, 7.447, 21.097], [8.963, 9.197, 22.199], [2.567, 7.445, 22.623], [10.211, 9.206, 20.613], [10.211, 5.706, 20.613], [4.67, 9.097, 18.461], [3.72, 7.021, 14.9], [8.347, 9.326, 16.726], [1.907, 7.506, 17.274], [2.24, 5.695, 20.81], [4.471, 8.918, 15.078], [6.377, 7.447, 21.099], [3.422, 2.191, 16.804], [6.376, 0.446, 21.098], [5.993, 2.399, 16.938], [7.49, 5.696, 20.812], [10.258, 7.452, 22.569], [5.558, 5.046, 14.407], [3.712, 2.196, 22.2], [4.962, 2.202, 20.616], [5.008, 3.951, 22.571], [5.008, 0.448, 22.571], [4.961, 5.705, 20.615], [8.633, 5.549, 16.901], [7.058, 6.04, 13.23], [0.825, 2.271, 16.881], [3.27, 4.904, 13.022], [9.317, 9.9, 13.097], [7.755, 9.3, 14.303], [2.148, 0.422, 17.021], [3.622, 0.382, 18.619], [6.108, 5.632, 17.082], [4.897, 1.859, 15.016]]}, "structure_after_r2SCAN": {"cell_angstrom": [10.5, 10.5, 28.0], "elements": "O Si O Si O O O Si Si Si Si O O O O O O O Si O O O O O O O O Si Si O O O Si Si Si Si O O O O O Si O Si Si O O Si O O O Si Si Si O O Si O O O O O O O O O O Si Si O O Si O O O Hf Hf O O O O Hf Hf O O Hf O O O Hf Hf O Hf O O O O O O Hf Hf Hf O Hf Hf O O O O O O O O O Hf Hf Hf O O O O Hf Hf O O O Hf O O Hf O Hf Hf O Hf O O O O Hf O O O O O Tm O O O Tm Tm O O Tm", "tags": "0001110010001000011100110010001011000011000011100001111111001111101111101221112211222212211111211122221112111111111222212222221111212121221222221111111111", "positions_angstrom": [[5.39, 8.342, 6.007], [2.246, 3.444, 6.09], [2.34, 6.485, 8.075], [2.182, 8.721, 11.703], [9.069, 5.119, 10.83], [5.941, 8.309, 13.193], [1.194, 2.421, 5.373], [0.856, 8.887, 6.589], [8.024, 4.081, 10.14], [4.861, 2.137, 6.705], [2.404, 6.354, 6.445], [0.125, 1.775, 7.698], [9.871, 9.0, 10.4], [1.341, 10.381, 6.151], [5.27, 7.155, 8.322], [6.27, 3.005, 6.717], [5.158, 4.375, 8.565], [3.337, 3.746, 10.346], [1.289, 1.274, 11.341], [5.564, 6.557, 11.371], [3.773, 2.955, 5.798], [7.704, 4.504, 8.601], [8.615, 7.502, 12.268], [3.522, 4.17, 15.46], [3.962, 6.274, 6.077], [1.108, 8.76, 8.186], [2.487, 8.082, 10.247], [6.443, 4.4, 7.57], [5.823, 9.786, 6.62], [7.312, 9.922, 6.031], [7.92, 0.051, 10.623], [1.628, 7.661, 5.85], [3.799, 5.278, 14.305], [6.227, 2.714, 11.922], [0.986, 2.712, 8.678], [5.941, 8.342, 9.178], [6.418, 5.698, 6.578], [5.719, 9.681, 8.249], [1.975, 10.336, 11.662], [0.86, 8.022, 12.3], [4.353, 1.982, 8.256], [0.433, 1.247, 6.194], [5.031, 0.62, 6.147], [8.786, 10.09, 6.584], [9.815, 8.551, 12.01], [5.245, 8.905, 10.544], [3.563, 8.261, 12.508], [1.553, 7.498, 9.088], [9.752, 8.802, 6.321], [9.444, 0.815, 5.732], [1.853, 4.984, 5.755], [2.494, 3.914, 11.741], [0.113, 5.162, 10.329], [5.076, 7.972, 11.828], [10.185, 1.337, 11.587], [2.022, 2.426, 12.238], [8.613, 1.377, 11.212], [5.495, 2.335, 10.515], [0.121, 3.906, 9.325], [8.699, 10.322, 8.199], [7.552, 8.201, 9.369], [6.922, 4.167, 11.42], [7.902, 6.751, 14.712], [0.346, 6.592, 9.66], [1.567, 1.703, 9.801], [2.088, 3.343, 7.689], [1.181, 4.837, 11.469], [8.544, 9.481, 9.584], [4.539, 3.114, 9.43], [8.469, 2.542, 10.077], [7.553, 1.836, 12.357], [5.295, 6.881, 6.72], [1.201, 5.069, 16.632], [8.01, -0.18, 22.24], [7.682, 8.57, 20.426], [5.037, 5.066, 18.19], [7.593, 6.682, 16.638], [1.028, 6.854, 18.571], [10.451, -0.175, 22.189], [5.153, 8.576, 20.23], [9.035, -0.106, 18.337], [4.825, 1.581, 18.136], [1.32, 3.32, 20.715], [2.759, 3.319, 22.241], [5.2, 6.824, 22.188], [9.156, 5.07, 21.815], [9.066, 3.342, 18.529], [8.01, 3.32, 22.244], [2.433, 1.57, 20.427], [2.293, 3.262, 16.814], [7.665, 3.371, 17.105], [3.777, 3.429, 18.213], [10.233, 1.584, 18.11], [6.294, -0.269, 18.406], [2.76, -0.181, 22.241], [9.05, 6.857, 18.127], [1.036, -0.154, 18.526], [5.859, 8.048, 16.266], [7.682, 1.571, 20.428], [3.904, 5.069, 21.816], [3.905, 8.568, 21.815], [6.57, 3.321, 20.716], [5.308, 2.726, 13.209], [10.218, 5.088, 18.101], [10.071, 8.646, 18.07], [2.432, 8.57, 20.427], [3.717, 6.549, 18.007], [3.82, -0.424, 14.662], [6.264, 6.855, 18.57], [3.429, 8.501, 16.604], [1.088, 3.327, 18.563], [6.316, 3.309, 18.658], [6.753, -0.077, 14.981], [8.753, 1.705, 16.581], [7.572, 0.067, 16.851], [1.319, -0.18, 20.716], [9.156, 1.57, 21.817], [10.451, 3.325, 22.185], [10.405, 1.577, 20.231], [0.855, 8.505, 16.513], [8.011, 6.82, 22.24], [1.32, 6.82, 20.713], [9.155, 8.57, 21.816], [2.76, 6.818, 22.239], [10.404, 8.579, 20.229], [10.404, 5.079, 20.23], [4.883, 8.484, 18.076], [2.992, 6.668, 14.875], [8.499, 8.769, 16.432], [2.097, 6.926, 16.779], [2.432, 5.069, 20.426], [4.446, 8.239, 14.757], [6.57, 6.82, 20.715], [3.608, 1.632, 16.425], [6.569, -0.181, 20.714], [6.192, 1.811, 16.634], [7.683, 5.069, 20.429], [10.451, 6.825, 22.186], [5.294, 5.837, 14.133], [3.905, 1.569, 21.817], [5.155, 1.576, 20.232], [5.2, 3.324, 22.188], [5.201, -0.178, 22.187], [5.154, 5.079, 20.231], [8.85, 4.92, 16.562], [7.049, 6.054, 12.812], [1.02, 1.709, 16.532], [3.212, 4.727, 12.9], [9.511, 9.714, 13.073], [7.964, 8.843, 14.164], [2.309, -0.144, 16.683], [3.827, -0.181, 18.266], [6.322, 4.981, 16.678], [5.086, 1.295, 14.781]]}, "notes_on_the_results": {"known_limit": "Where our DFT code holds a lanthanide's 4f shell in the core, it uses pslibrary's PAW files with an added f projector. That projector was set by agreement with VASP, so a repeat in VASP isn't wholly independent. "}, "run_times": ["melt and quench of 2 cells with the learned potential PET-MAD, 64 runs (154 atoms): 1,906 to 5,126 s each on 4 vCPUs (AMD EPYC, Intel Xeon).", "r²SCAN relaxation in our DFT code, 128 runs (154 atoms): 114 to 823 s each on 16 vCPUs (AMD EPYC, Intel Xeon).", "HSE06 single point in our DFT code, 4 runs (154 atoms): 477 to 564 s each on 16 vCPUs (AMD EPYC)."]}